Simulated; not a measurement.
{"material": "amorphous SiO₂/largely crystalline HfO₂ with an oxide layer of 50% Ba and 50% Mg, at 10.9×10¹⁴ cations/cm²", "family": "thinner and thicker dipole layers between amorphous silica and largely crystalline hafnia", "design": {"dopant": "Ba", "codopant": "Mg", "share": 50, "cations": 12}, "added_cations_1e14_per_cm2": {"Ba": 5.44, "Mg": 5.44}, "method": "Learned potentials made this structure. NEP89 quenched the two films, and PET-MAD relaxed them, and then, with every mass set to 25 u, melted the middle of the stack at 5000 K, held it at 3200 K for 4.5 ps, cooled it to 1400 K in 9 ps and then to 100 K, and relaxed it. r²SCAN at 500 eV (PAW, Γ point, dipole correction) then relaxed it for up to 12 steps, towards 0.12 eV/Å. Atoms tagged 0 stayed where the potentials put them, and those tagged 2 moved as one body. The undoped stacks' and crystalline oxides' values were calculated beforehand in the DFT code, with the same PAW files. A threshold shift is the vacuum step of a blank, which is the same stack with a layer of HfO₂, less this stack's. The blank's layer has as many cations as this one. What HSE06 adds to the blank is taken from a blank with eight. No cell was tested for whether bonds still join the silica to the hafnia.", "check_against_measurements": "At this dose the method failed its check. With La, Al and Y, mean shifts from the blank were 0.37 V off, where predicting no shift gives 0.29, though the three came out in the measured order. From the stack with no layer, which wasn't the check's zero, they were 0.20 V off. The measured values were interpolated or scaled from other doses, and the other elements and quantities are unchecked at this one. No measured shift was compared for Ba. Measured with Mg alone, in other stacks: −0.2 V (Ritzenthaler et al., ICICDT 2015) and −0.5 V (Sato et al., VLSI Symposium 2008), both at unknown doses.", "limits": "There is no silicon channel, gate metal or fixed charge, and the layer was put at the interface by hand. The potentials have no explicit long-range electrostatics. PET-MAD's energies favour large dipoles more than r²SCAN's do, so it probably exaggerates differences between layers. The slab's free faces can set its gap. The melt's height is fixed by an assumed volume for each oxide, which the added thickness mostly repeats.", "note": "This is one small glass. Its step scatters from glass to glass by 0.6 to 1.2 V, depending on the layer, so only the mean of many is a prediction. A state's shares are as the DFT code divides it among the atoms, and another division would give other shares.", "zero_of_the_shifts": "The blank only adds HfO₂ to HfO₂, which should shift nothing, yet its vacuum step lies 0.41 ± 0.05 V from that of the stack with no layer, for an unknown cause. So the zero of these shifts is unsure by about that much, and those from the blank were mostly more negative than the measured ones.", "threshold_shift_of_all_cells_V": {"mean": -1.386, "standard_error": 0.094, "cells": 127, "mean_from_the_stack_with_no_layer": -0.976}, "r2SCAN": {"vacuum_step_hafnia_less_silica_eV": -0.928, "slab_gap_eV": 4.024, "highest_filled_state_shares": {"O": 0.89, "Si": 0.0, "Hf": 0.01, "Ba": 0.06, "Mg": 0.03}, "lowest_empty_state_shares": {"O": 0.55, "Si": 0.06, "Hf": 0.01, "Ba": 0.2, "Mg": 0.18}, "threshold_shift_V": 0.228, "largest_force_left_eV_per_angstrom": 0.165, "dopants": {"Ba": {"effective_coordination_number": 5.49, "oxygen_bond_angstrom": 2.666, "share_of_its_oxygens_on_Si": 0.48, "share_of_its_oxygens_on_Hf": 0.48}, "Mg": {"effective_coordination_number": 4.16, "oxygen_bond_angstrom": 2.01, "share_of_its_oxygens_on_Si": 0.62, "share_of_its_oxygens_on_Hf": 0.33}}, "Si_O_Si_bridges": 42, "oxygens_on_one_Si": 12, "O_O_bonds": 0}, "structure_from_the_learned_potentials": {"cell_angstrom": [10.5, 10.5, 30.0], "elements": "O O O O O O Si Si O Si Si O Si Si O O O Si O O O O O Si O Si O O O O O O Si O O Si Si Si O Si O O O O Si O O O Si O O Si Si Si O Si O O O Si O Si O O O Si O O O Si O O O Hf O Hf O O Hf O O O O O Hf Hf O O O O O O Hf O Hf O O O O Hf O O O O O O Hf Hf Hf Hf O O Hf O O O Hf Hf O O O Hf O O O Hf Hf Hf O Hf O O O Hf Hf O O Hf O O O O O Hf Ba Mg Ba O Ba O Ba Mg Mg O O Mg O Ba O Mg O O O O Mg Ba O O", "tags": "010010110101110000001111100001100101110110010101000011100010001111111111211221122212122212112112111122211112121122222122212122222121121112112111111111111111111111111111", "positions_angstrom": [[6.141, 8.973, 7.351], [9.467, 3.111, 13.955], [9.391, 1.949, 9.111], [10.166, 5.298, 6.305], [1.03, 7.631, 9.85], [6.963, 2.756, 8.463], [8.317, 3.226, 9.272], [9.588, 9.94, 14.548], [1.742, 6.793, 5.533], [4.743, 8.892, 10.474], [8.683, 5.002, 6.911], [8.59, 0.154, 11.099], [10.445, 2.053, 13.276], [3.852, 9.531, 13.394], [5.403, 3.307, 6.506], [3.148, 7.397, 7.71], [1.824, 9.548, 8.034], [3.17, 6.574, 6.305], [3.683, 3.306, 8.483], [4.172, 9.455, 9.1], [6.068, 9.808, 10.753], [6.11, 0.861, 15.606], [7.601, 8.304, 12.171], [2.896, 2.528, 9.626], [4.906, 7.324, 10.184], [0.199, 6.823, 6.055], [8.494, 9.266, 6.627], [4.538, 7.1, 5.576], [6.724, 8.22, 5.056], [1.282, 2.535, 9.279], [3.787, 3.332, 13.534], [7.877, 6.436, 6.69], [0.592, 8.653, 8.621], [3.679, 1.34, 10.228], [10.077, 9.801, 9.104], [9.028, 0.413, 9.552], [0.59, 6.49, 10.94], [7.348, 9.825, 11.73], [7.638, 0.006, 8.865], [8.025, 6.767, 11.735], [5.273, 9.245, 14.261], [3.407, 5.007, 6.557], [8.854, 4.558, 8.484], [1.661, 6.315, 12.176], [5.357, 8.448, 5.994], [7.94, 5.729, 12.949], [4.016, 9.436, 6.336], [3.718, 0.676, 13.277], [8.147, 7.855, 5.845], [7.968, 3.675, 6.226], [6.979, 1.038, 6.518], [7.304, 10.127, 7.339], [3.087, 1.96, 14.095], [5.608, 5.881, 9.991], [6.881, 0.311, 12.977], [4.506, 4.257, 7.472], [0.11, 7.644, 7.457], [5.345, 5.358, 8.386], [7.175, 6.256, 10.408], [3.329, 9.028, 7.784], [9.567, 7.525, 5.077], [6.842, 2.643, 6.853], [7.949, 3.412, 10.809], [9.971, 0.192, 15.947], [3.919, 9.0, 11.861], [6.531, 10.285, 14.502], [4.949, 4.876, 11.064], [2.696, 8.769, 14.15], [9.608, 6.961, 11.371], [0.9, 3.44, 10.582], [10.288, 8.534, 14.329], [9.885, 0.525, 13.363], [10.374, 3.658, 24.943], [3.345, 9.366, 19.611], [1.669, 8.185, 19.249], [10.372, 10.348, 23.417], [5.123, 9.23, 23.13], [6.877, 5.63, 21.153], [4.968, 6.648, 20.894], [5.122, 6.508, 22.931], [5.123, 3.979, 23.121], [6.87, 3.659, 24.94], [3.361, 0.14, 21.245], [8.622, 9.234, 23.124], [5.174, 1.672, 20.756], [6.872, 5.097, 23.411], [10.375, 6.464, 24.882], [10.37, 1.215, 24.894], [6.895, 2.748, 20.949], [1.621, 9.229, 23.125], [10.45, 7.83, 21.049], [3.358, 5.327, 21.234], [1.622, 7.756, 24.514], [5.096, 0.355, 19.19], [3.414, 4.111, 19.339], [8.623, 3.984, 23.128], [10.316, 0.127, 21.26], [9.777, 8.573, 17.83], [5.221, 3.023, 19.027], [6.832, 9.59, 19.504], [5.13, 1.258, 22.933], [8.622, 6.511, 22.928], [3.369, 8.904, 24.944], [6.854, 0.187, 21.248], [3.328, 7.884, 21.089], [3.784, 9.192, 17.623], [6.944, 4.276, 19.244], [1.622, 2.51, 24.519], [8.776, 6.608, 20.881], [5.122, 7.758, 24.517], [10.443, 5.309, 21.238], [8.763, 5.546, 19.22], [10.374, 5.095, 23.411], [3.373, 6.462, 24.886], [1.627, 6.506, 22.928], [10.371, 8.906, 24.941], [3.372, 10.343, 23.416], [10.336, 9.265, 19.62], [6.872, 6.465, 24.885], [6.873, 8.907, 24.943], [8.623, 1.263, 22.933], [1.621, 1.523, 20.755], [1.624, 3.976, 23.124], [1.631, 2.902, 19.152], [3.374, 3.656, 24.941], [3.373, 5.094, 23.411], [8.622, 7.761, 24.513], [5.124, 2.511, 24.515], [3.375, 1.214, 24.886], [8.628, 1.6, 20.732], [1.618, 1.256, 22.936], [8.179, 8.298, 20.119], [6.741, 9.348, 17.505], [6.873, 10.349, 23.418], [10.375, 4.13, 19.415], [1.539, 0.15, 19.233], [5.346, 8.224, 19.701], [8.623, 2.51, 24.52], [10.376, 2.637, 20.936], [0.053, 4.377, 17.389], [6.877, 1.216, 24.893], [3.407, 2.648, 20.885], [1.315, 6.568, 15.701], [1.656, 6.741, 20.781], [5.563, 2.243, 11.443], [8.566, 9.945, 17.117], [1.536, 8.992, 16.517], [2.496, 3.604, 10.964], [5.309, 3.358, 16.01], [1.448, 2.046, 13.905], [5.181, 7.054, 17.181], [1.707, 5.405, 17.143], [1.331, 7.381, 13.9], [1.678, 5.488, 19.202], [6.863, 4.89, 17.356], [8.727, 4.066, 12.442], [7.968, 9.588, 14.915], [0.975, 2.129, 16.735], [5.02, 5.546, 19.266], [3.326, 4.854, 12.161], [8.651, 0.235, 19.126], [8.619, 3.001, 19.132], [3.369, 4.457, 17.328], [0.064, 2.63, 11.717], [5.124, 0.015, 17.139], [9.154, 6.2, 16.309], [3.302, 1.693, 15.673], [0.318, 4.933, 10.401]]}, "structure_after_r2SCAN": {"cell_angstrom": [10.5, 10.5, 30.0], "elements": "O O O O O O Si Si O Si Si O Si Si O O O Si O O O O O Si O Si O O O O O O Si O O Si Si Si O Si O O O O Si O O O Si O O Si Si Si O Si O O O Si O Si O O O Si O O O Si O O O Hf O Hf O O Hf O O O O O Hf Hf O O O O O O Hf O Hf O O O O Hf O O O O O O Hf Hf Hf Hf O O Hf O O O Hf Hf O O O Hf O O O Hf Hf Hf O Hf O O O Hf Hf O O Hf O O O O O Hf Ba Mg Ba O Ba O Ba Mg Mg O O Mg O Ba O Mg O O O O Mg Ba O O", "tags": "010010110101110000001111100001100101110110010101000011100010001111111111211221122212122212112112111122211112121122222122212122222121121112112111111111111111111111111111", "positions_angstrom": [[6.141, 8.973, 7.351], [9.696, 3.509, 13.971], [9.391, 1.949, 9.111], [10.166, 5.298, 6.305], [0.872, 7.648, 9.902], [6.963, 2.756, 8.463], [8.321, 3.228, 9.271], [9.676, 10.28, 14.341], [1.742, 6.793, 5.533], [4.789, 8.819, 10.428], [8.683, 5.002, 6.911], [8.642, 0.134, 11.066], [10.573, 2.375, 13.282], [3.956, 9.608, 13.394], [5.403, 3.307, 6.506], [3.148, 7.397, 7.71], [1.824, 9.548, 8.034], [3.17, 6.574, 6.305], [3.683, 3.306, 8.483], [4.172, 9.455, 9.1], [6.294, 9.352, 10.562], [6.176, 1.295, 15.152], [7.988, 8.248, 12.118], [3.159, 2.423, 9.707], [4.68, 7.235, 10.181], [0.199, 6.823, 6.055], [8.494, 9.266, 6.627], [4.538, 7.1, 5.576], [6.724, 8.22, 5.056], [1.52, 2.221, 9.426], [3.88, 3.425, 13.582], [7.877, 6.436, 6.69], [0.592, 8.653, 8.621], [4.157, 1.381, 10.262], [10.077, 9.801, 9.104], [9.038, 0.416, 9.528], [0.644, 6.314, 10.809], [7.455, 9.68, 11.6], [7.638, 0.006, 8.865], [7.984, 6.666, 11.694], [5.342, 9.403, 14.359], [3.407, 5.007, 6.557], [8.854, 4.558, 8.484], [1.686, 6.252, 12.072], [5.357, 8.448, 5.994], [7.7, 5.709, 12.94], [4.016, 9.436, 6.336], [3.726, 0.736, 13.307], [8.147, 7.855, 5.845], [7.968, 3.675, 6.226], [6.979, 1.038, 6.518], [7.304, 10.127, 7.339], [3.195, 2.05, 14.136], [5.548, 5.884, 9.974], [6.809, 0.168, 12.738], [4.506, 4.257, 7.472], [0.11, 7.644, 7.457], [5.345, 5.358, 8.386], [7.094, 6.357, 10.353], [3.329, 9.028, 7.784], [9.567, 7.525, 5.077], [6.842, 2.643, 6.853], [8.036, 3.487, 10.812], [10.082, 0.526, 15.727], [4.112, 9.133, 11.857], [6.597, 10.492, 14.354], [4.992, 4.865, 11.077], [2.857, 8.721, 14.092], [9.591, 6.248, 11.373], [1.123, 3.396, 10.484], [10.407, 8.923, 13.993], [9.847, 0.93, 13.196], [10.305, 4.305, 24.667], [3.299, 9.964, 19.347], [1.591, 8.821, 19.023], [10.303, 10.996, 23.141], [5.053, 9.877, 22.854], [6.801, 6.249, 20.865], [4.893, 7.272, 20.606], [5.052, 7.155, 22.655], [5.054, 4.626, 22.845], [6.801, 4.306, 24.664], [3.296, 0.766, 20.968], [8.553, 9.881, 22.848], [5.107, 2.278, 20.485], [6.803, 5.744, 23.135], [10.306, 7.112, 24.606], [10.301, 1.862, 24.618], [6.822, 3.384, 20.73], [1.552, 9.876, 22.85], [10.369, 8.449, 20.784], [3.278, 5.957, 20.963], [1.552, 8.403, 24.238], [4.992, 0.977, 18.871], [3.351, 4.701, 19.117], [8.554, 4.631, 22.852], [10.242, 0.753, 20.994], [9.687, 9.062, 17.653], [5.177, 3.642, 18.813], [6.743, 10.241, 19.182], [5.061, 1.905, 22.657], [8.553, 7.158, 22.652], [3.3, 9.552, 24.668], [6.774, 0.825, 20.945], [3.261, 8.496, 20.811], [3.7, 9.67, 17.372], [6.886, 4.891, 19.06], [1.553, 3.157, 24.243], [8.701, 7.254, 20.596], [5.052, 8.405, 24.241], [10.387, 5.944, 20.967], [8.706, 6.15, 18.952], [10.305, 5.742, 23.135], [3.304, 7.109, 24.61], [1.558, 7.153, 22.652], [10.301, 9.553, 24.665], [3.303, 10.99, 23.14], [10.262, 9.878, 19.374], [6.802, 7.112, 24.609], [6.803, 9.554, 24.667], [8.554, 1.91, 22.657], [1.552, 2.127, 20.517], [1.555, 4.624, 22.848], [1.562, 3.523, 19.001], [3.304, 4.303, 24.665], [3.304, 5.742, 23.135], [8.552, 8.408, 24.237], [5.055, 3.158, 24.239], [3.306, 1.861, 24.61], [8.544, 2.202, 20.474], [1.549, 1.904, 22.66], [8.051, 8.943, 19.901], [6.644, 9.965, 17.183], [6.803, 10.996, 23.142], [10.287, 4.708, 19.197], [1.457, 0.787, 18.953], [5.294, 8.866, 19.461], [8.554, 3.158, 24.244], [10.281, 3.248, 20.708], [-0.042, 4.727, 17.173], [6.808, 1.863, 24.617], [3.358, 3.272, 20.659], [1.11, 6.796, 15.422], [1.58, 7.35, 20.495], [5.786, 2.452, 11.734], [8.548, 10.417, 16.858], [1.452, 9.175, 16.348], [2.685, 3.491, 11.0], [5.308, 3.788, 15.976], [1.563, 2.19, 13.918], [5.249, 7.687, 16.867], [1.606, 5.717, 16.867], [1.331, 7.564, 13.667], [1.615, 6.101, 18.88], [6.807, 5.434, 17.13], [8.956, 4.32, 12.343], [8.07, 9.891, 14.772], [1.024, 2.459, 16.717], [4.904, 6.182, 18.961], [3.357, 4.876, 12.16], [8.592, 0.842, 18.821], [8.519, 3.6, 18.912], [3.249, 4.762, 17.078], [0.168, 2.978, 11.722], [4.895, 0.573, 16.725], [9.041, 6.42, 15.983], [3.446, 1.773, 15.714], [0.746, 4.89, 9.986]]}, "run_times": ["melt and quench of 2 cells with the learned potential PET-MAD, 64 runs (168 atoms): 2,081 to 5,093 s each on 4 vCPUs (AMD EPYC, Intel Xeon).", "r²SCAN relaxation, 127 runs (168 atoms): 87 to 958 s each on 16 vCPUs (AMD EPYC, Intel Xeon).", "HSE06 single point, 4 runs (168 atoms): 447 to 773 s each on 16 vCPUs (AMD EPYC, Intel Xeon)."]}